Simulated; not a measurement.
{"formula": "V2GaN", "space_group": "R-3m", "property": "electric field gradients and quadrupole couplings", "method": {"name": "r²SCAN", "program": "dft", "known_error": "In our tests on 74 crystals, none a known magnet or with a U, 83 quadrupole couplings lay typically 10% from the measured ones, but small ones can be far off, and in four salts with nearly degenerate d orbitals Fe's Mössbauer splittings were mostly 1.6 to 3 times too large."}, "notes": ["The gradients are for atoms at rest. Vzz is the tensor's principal value of largest size. A coupling is the size of eQVzz/h, for the isotope's tabulated quadrupole moment Q (Stone, IAEA, INDC(NDS)-0833, 2021).", "The gradients are those of the magnetic state, whose order, uneven filling of the orbitals or slight distortion can give a site a gradient or an asymmetry that the structure's symmetry forbids. Where it makes a site's atoms differ, the largest is given. An NQR line leaves out the hyperfine field of that order, which would split it.", "The remaining notes are on the crystal's structure and ground state.", "r²SCAN can give a metal moments that are too large, or that the real one lacks, and can choose the wrong order."], "caution": "Some of these results are doubtful; see the notes after them.", "values": {"sites": {"V": {"Vzz_1e21_V_per_m2": -1.4, "asymmetry": 0.0, "isotope": "51V", "quadrupole_coupling_size_MHz": 1.76, "highest_NQR_line_MHz": 0.377}, "Ga": {"Vzz_1e21_V_per_m2": -14.9, "asymmetry": 0.0, "Vzz_axis": "along c", "isotope": "69Ga", "quadrupole_coupling_size_MHz": 61.8, "highest_NQR_line_MHz": 30.9}, "N": {"Vzz_1e21_V_per_m2": 0.11, "asymmetry": 0.0, "isotope": "14N", "quadrupole_coupling_size_MHz": 0.056, "highest_NQR_line_MHz": 0.042}}}, "structure": {"cell": {"a": 2.927, "c": 19.321}, "sites": [["V", "6c", 0, 0, 0.2225], ["Ga", "3a", 0, 0, 0], ["N", "3b", 0, 0, 0.5]], "relaxed_in": "r²SCAN", "starting_structure": "a calculated one from the Alexandria database"}, "ground_state": {"method": "r²SCAN", "program": "dft", "energy_above_hull_meV_per_atom": 46, "magnetic_order": "antiferromagnetic"}, "notes_on_the_results": {"notes": ["By Löwdin's projections, Ga's p orbital along the axis of Vzz holds 1.08 electrons, and the two across it 0.66 each on average. These counts move charge from anions to cations, so they compare only between sites with like neighbours, and to about 0.03 electron. In our tests such counts followed large changes of a gradient, but not always those of about 10%.", "At V and N, a coarser mesh of k-points may change the gradient by up to a quarter, or by 0.04 × 10²¹ V/m² where it is small.", "The remaining notes are on the crystal's structure and ground state.", "Another structure of this formula, one from the Materials Project in space group P6_3/mmc, lies 39 meV per atom below the crystal."]}, "run_times": {"this_property": ["r²SCAN single point with electric field gradients, 2 runs (8 atoms, spin-polarised): 25 s (1,936 k-points) and 49 s (5,292 k-points) on 16 vCPUs.", "r²SCAN single point (8 atoms, 1,323 k-points, spin-polarised): 13 s on 16 vCPUs (Intel Xeon).", "Together these used 23 vCPU-minutes."]}}